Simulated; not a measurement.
{"formula": "Sr2Ni5Ga4", "space_group": "Fmmm", "property": "Bader charges", "method": {"name": "r²SCAN, with Bader's analysis of the density", "program": "our DFT code", "known_error": "In our tests on over 100 crystals, our DFT code's and VASP's mean charges of an element differed by 0.01 e in the median, and by about 0.3 e at most, in perchlorates, where our DFT code's match a calculation with all the electrons."}, "notes": ["Sites are numbered by element in the order of the structure's list, and are given only where an element's atoms differ by 0.05 e or more.", "A Bader charge is not an oxidation state: in a salt it's usually smaller, and in an alloy it also counts how the atoms share the space.", "Our own script averages the atoms' charges, and gives any maximum of the density on a bond between two like atoms of a non-metal or metalloid to those atoms.", "Electrons between the atoms, as in an electride, count as an atom's unless the density has a maximum there."], "values": {"mean_charges_e": {"Sr": 1.36, "Ni": -0.5, "Ga": -0.06}, "charges_of_unlike_sites_e": {"Ni1": -0.48, "Ni2": -0.44, "Ni3": -0.56}, "mean_basin_volumes_Å3": {"Sr": 18.2, "Ni": 16.7, "Ga": 17.0}}, "structure": {"cell": {"a": 5.415, "b": 9.654, "c": 14.352}, "sites": [["Sr", "8i", 0, 0, 0.3642], ["Ni", "4a", 0, 0, 0], ["Ni", "8e", 0.25, 0.25, 0], ["Ni", "8f", 0.25, 0.25, 0.25], ["Ga", "16m", 0, 0.1653, 0.1267]], "relaxed_in": "r²SCAN", "starting_structure": "a calculated one from the Alexandria database"}, "ground_state": {"method": "r²SCAN", "program": "our DFT code", "energy_above_hull_meV_per_atom": 31, "magnetic_order": "none"}, "run_times": {"this_property": ["Our DFT code, r²SCAN single point with Bader charges (11 atoms, 500 k-points): 67 s on 4 vCPUs (AMD EPYC)."]}}